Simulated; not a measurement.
{"series": "The residual resistivity of amorphous W–Si–N with about 40 at.% N", "what_changes": "the share of Si, in place of W", "about": "These values are gathered from the members' own records, and the series may have further members that aren't given here. A pair of members is compared in the methods that have both. The methods disagree on it if two put it in opposite orders, each by more than any stated margin, and it's otherwise too close to tell if one is within that margin. Signs are counted likewise. A percentage is null where the mean size is within the margin. Agreement between methods doesn't show that they're right.", "quantities": [{"quantity": "the residual resistivity, in µΩ·cm", "methods_and_checks": ["The Kubo–Greenwood formula on plane-wave DFT in VASP, with our own extrapolation from an added scattering rate η to none, in three glasses of about 140 atoms that a learned potential quenched, with their atoms at rest after relaxations by a learned potential and then PBEsol. The cells' scatter leaves a value unsure by several per cent or more, in all the methods alike, so close members' order is unsure. We haven't tested the size of the glass's cell, or the speed of its quench. This method missed its lab check on glasses. r²SCAN (or PBEsol, for one with moments) was off by a factor of 1.5 on average, where our limit for passing is 1.35, against the measured resistivities of 14 amorphous alloys of transition metals with Si, Al or N. It was too low for 12 of them, and sevenfold too low for the richest in Si. It also put two of Ti with Si in the wrong order, among three pairs that differ only in composition. All were of two elements, only one had N, and none had Cu, Ru, Rh, Ir, B, C, O or two transition metals."], "members": [{"member": "12.1 at.% Si", "note": "Its Si atoms have on average 1.5 N within 2.2 Å. So fast a quench keeps much of the melt's chemical order, and a real film may have more such bonds, and another resistivity.", "r²SCAN": 262.0, "PBEsol": 245.0, "LDA": 243.0}, {"member": "24.3 at.% Si", "note": "Above about 300 µΩ·cm, localisation and the functionals' too small gaps matter, so the true value may be far higher. In our lab check, glasses with 65% of Si or more came out too low, by up to sevenfold. Its Si atoms have on average 1.9 N within 2.2 Å. So fast a quench keeps much of the melt's chemical order, and a real film may have more such bonds, and another resistivity.", "r²SCAN": 461.0, "PBEsol": 409.0, "LDA": 405.0}], "agreement": {"margin": 10.0, "all methods": {"on_each_member's_sign": {"agree": 2, "disagree": 0}, "on_each_pair's_order": {"agree": 1, "disagree": 0}}, "PBEsol against r²SCAN": {"on_each_member's_sign": {"agree": 2, "disagree": 0}, "on_each_pair's_order": {"agree": 1, "disagree": 0}, "mean_difference": -34.5, "mean_absolute_difference_as_percent_of_the_mean_size": 9.5, "mean_absolute_difference_in_changes_between_members_as_percent_of_their_mean_size": 17.6}, "LDA against r²SCAN": {"on_each_member's_sign": {"agree": 2, "disagree": 0}, "on_each_pair's_order": {"agree": 1, "disagree": 0}, "mean_difference": -37.5, "mean_absolute_difference_as_percent_of_the_mean_size": 10.4, "mean_absolute_difference_in_changes_between_members_as_percent_of_their_mean_size": 18.6}}}]}